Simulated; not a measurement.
{"guest": "Hf", "face": "PtSi(011)", "about": "Hf in place of Pt, from the face inwards. That bears on whether it gathers at the face of a growing film of PtSi, or is buried in it. The face was cut from the crystal with a = 5.66, b = 3.63, c = 5.97 Å, with Si outermost.", "method": "Plane-wave PAW DFT in VASP 6.6.1, with its usual datasets at 450 eV. rev-vdW-DF2 made the structures, from the proposals of the learned potential PET-MAD. RPBE, BEEF-vdW and r²SCAN+rVV10 are single points on those, with all lengths scaled to each one's own lattice. The face is an ideal one, in a small cell with no other defect, and energies are electronic unless they say otherwise. The slab is Pt32Si32, 11.3 Å thick with its lowest 20 atoms held, in a cell of 0.79 nm² by 24.9 Å. Its k-mesh is 3×3 for structures and 4×4 shifted for energies, which are extrapolated from a Gaussian smearing of 0.2 eV, and have a dipole correction. The slab's runs have no spin, and each state was tested for a magnet from one start in rev-vdW-DF2. As the clean slab relaxed, an atom moved by 0.34 Å from the ideal cut. Against rev-vdW-DF2's, lengths are +0.7% in RPBE, +0.5% in BEEF-vdW, -0.5% in r²SCAN+rVV10. The guest is counted from solid Hf, and the atom that it replaces from solid Pt, which needn't be in equilibrium with this compound.", "search": "One Pt atom was replaced in each of 2 of its planes. At each site, PET-MAD relaxed 32 starts up to 1.5 Å off the site, and DFT the lowest one or two that stayed within 2.4 Å of it and left the other atoms on theirs. Any structure in which whole planes of the film had slid was set aside, even if lower, since these values are for the unfaulted film. The guest may be lower between the atoms, on top of the face, or where a neighbour has filled the site, none of which is sought here, and nor is any barrier.", "known_errors": ["Our check against measurements, mostly quoted ones, had only lone atoms in pure metals, with no halogen and only two on a lattice site. It added the interstitials' zero-point energies. For the deepest H's energy against the enthalpy of solution in the bulk, in 14 cases (H), rev-vdW-DF2 was off by a mean 0.11 eV (24% of their mean size), and by 21% in the changes between them, which met our mark. The first figure is 42% in RPBE, 52% in BEEF-vdW and 23% in r²SCAN+rVV10. For the face's state against the deepest, beside the enthalpy of segregation, in 15 cases (C, S, Si and H), rev-vdW-DF2 was off by a mean 0.29 eV (23% of their mean size), and by 56% in the changes between them, which missed our mark. The first figure is 25% in RPBE, 25% in BEEF-vdW and 30% in r²SCAN+rVV10. Those on a lattice site were off by 0.70 eV (50%) and 0.75 eV (79%), against measurements that we had marked beforehand as weak.", "In random samples, the differences between a case's states and tops moved by a mean 0.01 eV (1% of their mean size) and at most 0.10 eV, in 174 cases, with two more k-points each way in rev-vdW-DF2. Lone atoms' formation energies then moved by a mean 0.01 eV (1% of their mean size) and at most 0.14 eV, in 171 cases. The Bader charges' grid wasn't tested.", "Our DFT code, a second code with its own datasets, differed on the energies between states and tops by a mean 0.02 eV (1% of their mean size) and at most 0.14 eV, in 122 cases, and in r²SCAN+rVV10 by a mean 0.02 eV (1% of their mean size) and at most 0.15 eV, in 122 cases. It didn't repeat the formation energies.", "On lattice sites, a larger slab moved those differences in rev-vdW-DF2 by a mean 0.11 eV (13% of their mean size) and at most 0.53 eV, in 18 cases, and the formation energies by a mean 0.09 eV (5% of their mean size) and at most 0.59 eV, in 20 cases.", "Between the atoms, a larger slab moved those differences in rev-vdW-DF2 by a mean 0.08 eV (4% of their mean size) and at most 0.37 eV, in 9 cases, and the formation energies by a mean 0.05 eV (4% of their mean size) and at most 0.20 eV, in 9 cases.", "With three times the starts, on the same potential, 1 of 119 states and 1 of 15 tops were new or over 0.05 eV lower."], "sites": [{"site_under_the_outermost_atoms_Å": 1.0, "the_guest_lies": "in the site", "formation_energy_eV": {"rev-vdW-DF2": 0.73, "RPBE": 0.88, "BEEF-vdW": 0.82, "r²SCAN+rVV10": 0.75, "range": "0.15 eV, 19% of their mean size", "signs": "agree"}, "energy_over_that_at_4.0_Å_eV": {"rev-vdW-DF2": 0.06, "RPBE": 0.11, "BEEF-vdW": 0.13, "r²SCAN+rVV10": -0.04, "range": "0.17 eV, of values near zero", "signs": "differ"}, "in_rev-vdW-DF2": {"move_off_the_site_Å": 0.59, "height_over_the_clean_face's_outermost_atoms_Å": -0.4, "nearest_neighbours_Å": {"Si": [2.58, 2.67, 2.67, 2.72, 2.78], "Pt": [2.78, 2.89, 3.03]}, "bader_charge_e": 1.43, "largest_move_of_a_film_atom_Å": 0.3, "it_and_its_neighbours_Å": "Hf 0.00 0.00 -0.40; Si 1.03 -2.34 -0.02; Si 2.09 -0.79 -1.85; Si -2.54 -0.71 0.04; Si -0.36 -1.18 -2.82; Si -0.03 2.24 -2.04; Pt 2.14 1.60 -1.18; Pt -2.28 1.58 -1.20; Pt -1.33 -2.64 -1.05"}}, {"site_under_the_outermost_atoms_Å": 4.0, "the_guest_lies": "in the site", "formation_energy_eV": {"rev-vdW-DF2": 0.67, "RPBE": 0.77, "BEEF-vdW": 0.69, "r²SCAN+rVV10": 0.79, "range": "0.12 eV, 16% of their mean size", "signs": "agree"}, "in_rev-vdW-DF2": {"move_off_the_site_Å": 0.46, "height_over_the_clean_face's_outermost_atoms_Å": -3.57, "nearest_neighbours_Å": {"Si": [2.59, 2.6, 2.67, 2.73, 2.73, 2.74], "Pt": [2.79, 2.82, 2.89, 3.06]}, "bader_charge_e": 1.44, "largest_move_of_a_film_atom_Å": 0.33, "it_and_its_neighbours_Å": "Hf 0.00 0.00 -3.57; Si 0.15 2.55 -3.15; Si 2.50 -0.51 -3.09; Si 1.15 -1.91 -5.04; Si -2.18 -0.48 -5.14; Si 1.07 0.57 -6.02; Si -0.78 -1.79 -1.65; Pt -1.18 -2.47 -4.12; Pt -0.71 0.59 -0.90; Pt -2.13 1.86 -4.14; Pt 2.35 1.88 -4.14"}}], "run_times": ["rev-vdW-DF2 single points on a crystal at several volumes in VASP, 3 runs (1 to 8 atoms): 280 to 790 s each on 16 vCPUs (AMD EPYC, Intel Xeon).", "RPBE single points on a crystal at several volumes in VASP, 3 runs (1 to 8 atoms): 21 to 208 s each on 16 vCPUs (AMD EPYC).", "BEEF-vdW single points on a crystal at several volumes in VASP, 3 runs (1 to 8 atoms): 448 to 862 s each on 16 vCPUs (AMD EPYC).", "r²SCAN+rVV10 single points on a crystal at several volumes in VASP, 3 runs (1 to 8 atoms): 132 to 845 s each on 16 vCPUs (AMD EPYC, Intel Xeon).", "a search with the learned potential PET-MAD, 3 runs (64 atoms): 53 to 74 s each on 16 vCPUs (AMD EPYC).", "rev-vdW-DF2 relaxation of a slab in VASP, with the learned potential PET-MAD choosing the steps, 4 runs (64 atoms): 741 to 1,137 s each on 16 vCPUs (AMD EPYC).", "rev-vdW-DF2 single point on a slab in VASP, with Bader's charges by critic2, 3 runs (64 atoms): 338 to 542 s each on 16 vCPUs (AMD EPYC, Intel Xeon).", "RPBE, BEEF-vdW and r²SCAN+rVV10 single points on a slab in VASP, 3 runs (64 atoms): 1,931 to 2,710 s each on 16 vCPUs (AMD EPYC, Intel Xeon).", "rev-vdW-DF2 test for spin in VASP, 3 runs (64 atoms): 1,245 to 2,275 s each on 16 vCPUs (AMD EPYC)."]}